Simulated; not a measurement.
{"formula": "ZrSiO4", "space_group": "I4_1/amd", "property": "the electronic and static permittivities, Born charges and optical vibrations at Γ", "method": {"name": "the dielectric response, starting from the crystal as relaxed in r²SCAN", "program": "our DFT code", "run_in": "r²SCAN", "as_run": ["Our DFT code calculated the response to a field and the vibrations at Γ by perturbation theory in r²SCAN, for the relaxed crystal."], "by_quantity": ["birefringence: r²SCAN, of the electrons alone, at long wavelengths; in size", "refractive index: r²SCAN, of the electrons alone, at long wavelengths"], "in_general": "Perturbation theory gives the electronic permittivity and, except in most magnets, the Born charges. Where it can't take the ground state's functional, another stands in. Harmonic vibrations give the ions' part. Against measurements, r²SCAN's electronic permittivity was typically 5% off (HSE06's 2%), at worst 31% high or 66% low, and the top frequency 3%. Across 120 crystals, r²SCAN's static permittivity was typically 4% off below 20, and 21% above. Our DFT code gives the electrons' response and force constants. A repeat uses VASP. Our own scripts take slopes where runs give only forces or Berry phases, impose symmetry and sum rules, find the modes, and apply Gonze and Lee's formulas."}, "notes": ["Our DFT code calculated the response to a field and the vibrations at Γ by perturbation theory in r²SCAN, for the relaxed crystal."], "values": {"electronic_permittivity": 3.87, "static_permittivity": 12.4, "refractive_index": 1.968, "birefringence": 0.052, "lowest_optical_vibration_at_Γ_in_cm⁻¹": 138, "highest_vibration_at_Γ_without_the_longitudinal_shift_in_cm⁻¹": 1011, "highest_vibration_at_Γ_with_the_longitudinal_shift_in_cm⁻¹": 1100}, "structure": {"origin_choice": 2, "cell": {"a": 6.624, "c": 5.988}, "sites": [["Zr", "4a", 0, 0.75, 0.125], ["Si", "4b", 0, 0.25, 0.375], ["O", "16h", 0, 0.066, 0.1959]], "relaxed_in": "r²SCAN", "starting_structure": "a measured one from the Crystallography Open Database"}, "notes_on_the_results": {"notes": ["Electronic permittivity ε∞, with the ions held: 3.81 in the plane of a and b and 4.01 along c, with a mean of 3.87. Well below the gap and above the vibrations, the mean gives a refractive index of 1.968, and the birefringence is 0.052, with the higher index for a field along c.", "Born charges in e, as means over directions: Zr +5.17, Si +3.62 (principal values +3.22, +3.22 and +4.40), O −2.20 (principal values −3.23, −2.20 and −1.16).", "Static permittivity, with the ions free and the cell held: 12.6 in the plane of a and b and 11.9 along c, with a mean of 12.4. Of the 8.49 that the ions add to the mean, 4.48 comes from the vibration at 271 cm⁻¹ (kinetic energy 47% Zr and 46% O), 2.19 from that at 327 cm⁻¹ (55% O and 43% Zr) and 0.86 from that at 868 cm⁻¹ (62% O and 38% Si). The polar vibrations' mean frequency, weighted by what each adds and taken over inverse squares, is 313 cm⁻¹.", "Optical vibrations at Γ, without the longitudinal shift, run from 138 to 1011 cm⁻¹, and number 33. The lowest one's kinetic energy is 100% O, and the highest one's 64% O and 35% Si. With the field that a long polar wave brings, the highest frequency in any direction is 1100 cm⁻¹, and that vibration's kinetic energy is 53% O and 46% Si."]}, "run_times": {"this_calculation": ["Our DFT code, r²SCAN DFPT Γ-point phonons, permittivity and Born charges with their ground state (12 atoms, 4×4×4 k-mesh): 44 s on 16 vCPUs (AMD EPYC)."]}}